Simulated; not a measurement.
{"formula": "PtCr2O6", "space_group": "Pnnm", "property": "lattice thermal conductivity", "of": {"temperature_K": 300}, "method": {"name": "the phonons' Boltzmann equation with three-phonon, four-phonon and isotope scattering but none by electrons or spins, and wave-like tunnelling between branches, on forces from r²SCAN+U", "program": "The DFT code, phono3py 4.13 and FourPhonon 1.3, with our own scripts for the force constants", "known_error": "In our test on six metals, against the lattice's part in published calculations that have the electrons' scattering, three came within 15% and three were about 2 to 4 times too high, and four carbides and nitrides that we checked for their high values were 4 to 9 times too high."}, "notes": ["The conductivity is a mean over directions, for the perfect lattice as it is at 0 K, whether or not that survives to this temperature.", "The force constants were fitted to the forces in 78 randomly displaced supercells, without the long-range forces of Born charges, which need a gap.", "The forces are those of the ferromagnetic state that was calculated, at 0 K. Heat that the spins carry is left out, and so is their scattering of phonons. That scattering would lower the lattice's part, above all where the spins are disordered.", "The strongest bonds set the cubic forces' share, which says little of a loosely held atom.", "The carriers' medians are weighted by the heat that each mode carries, and that of the free path needn't be the product of the other two. These medians follow whichever modes still carry the heat, so more scattering can raise them.", "Branches are counted from the lowest at each wavevector.", "The phonons' mesh has 405 wavevectors, and a listed mode's share of the heat is that of all its equivalent wavevectors together. The modes nearest Γ also stand for the longer waves that the mesh misses, so their shares, and those of the lowest frequencies, depend on the mesh.", "Tunnelling between branches is in the conductivity, and is left out of the shares of the heat and of the medians.", "The grains' walls are taken to scatter every phonon. The values by axis within one grain include tunnelling.", "The crystal is taken as perfectly ordered, and any mixing of its elements on one kind of site, as in a solid solution, would usually lower the conductivity, and greatly if their masses differ widely.", "An element's sites are numbered in the order in which the structure lists them.", "The heat capacity and the diffusivity too are the vibrations' alone.", "The supercells' electrons are smeared by 0.2 eV, which weakens any anomaly that comes from the Fermi surface.", "Wavevectors q are in the reciprocal axes of the conventional cell.", "The values leave out spin–orbit coupling.", "The remaining notes are on the crystal's structure and ground state.", "r²SCAN+U can choose the wrong magnetic order, or give one to a crystal that really has none."], "caution": "Some of these results are doubtful; see the notes after them.", "values": {"conductivity_W_per_m_K": 28, "conductivity_by_axis_W_per_m_K": {"a": 18, "b": 36, "c": 31}, "isotopically_pure_conductivity_W_per_m_K": 29, "conductivity_in_100_nm_grains_W_per_m_K": 13, "conductivity_by_axis_within_one_100_nm_grain_W_per_m_K": {"a": 7.8, "b": 18, "c": 13}, "frequency_below_which_heat_is_carried_in_100_nm_grains_cm-1": {"50%": 107, "90%": 255}, "percent_of_heat_by_the_lowest_three_branches_in_100_nm_grains": 58, "lattice_thermal_diffusivity_mm2_per_s": 10, "isochoric_heat_capacity_MJ_per_m3_K": 2.85, "heat_carriers": {"median_free_path_nm": 130, "median_speed_km_per_s": 3.3, "median_lifetime_ps": 33, "percent_of_heat_capacity_that_carries_half_the_heat": 1.0}, "frequency_below_which_heat_is_carried_cm-1": {"50%": 75, "90%": 169}, "percent_of_heat_by_frequency_cm-1": {"0 to 50": 24, "50 to 75": 25, "75 to 100": 18, "100 to 125": 14, "125 to 150": 6, "150 to 175": 3, "175 to 200": 1, "200 to 225": 2, "225 to 250": 2, "over 250": 5}, "percent_of_heat_by_branch": {"1": 27, "2": 25, "3": 24, "4": 4, "5": 7, "6": 2, "7 to 54": 10}, "modes_that_carry_the_most_heat": [{"branch": 1, "at": "q = (1/9, 1/9, 0)", "equivalent_wavevectors": 4, "frequency_cm-1": 35, "speed_km_per_s": 3.2, "lifetime_ps": 240, "percent_of_heat": 3.0}, {"branch": 3, "at": "q = (0, 0, 1/5)", "equivalent_wavevectors": 2, "frequency_cm-1": 58, "speed_km_per_s": 6.9, "lifetime_ps": 84, "percent_of_heat": 3.0}, {"branch": 2, "at": "q = (0, 1/9, 0)", "equivalent_wavevectors": 2, "frequency_cm-1": 29, "speed_km_per_s": 4.0, "lifetime_ps": 300, "percent_of_heat": 2.9}, {"branch": 3, "at": "q = (1/9, 0, 0)", "equivalent_wavevectors": 2, "frequency_cm-1": 40, "speed_km_per_s": 4.7, "lifetime_ps": 150, "percent_of_heat": 2.5}, {"branch": 3, "at": "q = (0, 1/9, 0)", "equivalent_wavevectors": 2, "frequency_cm-1": 52, "speed_km_per_s": 7.1, "lifetime_ps": 80, "percent_of_heat": 2.5}, {"branch": 2, "at": "q = (0, 0, 1/5)", "equivalent_wavevectors": 2, "frequency_cm-1": 32, "speed_km_per_s": 4.0, "lifetime_ps": 210, "percent_of_heat": 2.4}, {"branch": 1, "at": "q = (1/9, 1/9, 1/5)", "equivalent_wavevectors": 8, "frequency_cm-1": 40, "speed_km_per_s": 3.2, "lifetime_ps": 99, "percent_of_heat": 2.2}, {"branch": 3, "at": "q = (0, 1/9, 1/5)", "equivalent_wavevectors": 4, "frequency_cm-1": 75, "speed_km_per_s": 6.6, "lifetime_ps": 41, "percent_of_heat": 2.2}], "heat_capacity_weighted_anharmonic_linewidth_percent_of_frequency": 0.68, "cubic_forces_at_classical_thermal_displacements_percent_of_harmonic": 13, "four_phonon_percent_of_heat_carrying_phonons_scattering": 2, "tunnelling_percent_of_conductivity": 1}, "structure": {"cell": {"a": 4.461, "b": 5.151, "c": 8.176}, "sites": [["Pt", "2a", 0, 0, 0], ["Cr", "4f", 0, 0.5, 0.1859], ["O", "4g", 0.2011, 0.3438, 0], ["O", "8h", 0.2366, 0.8254, 0.1724]], "relaxed_in": "r²SCAN+U (U = 1 eV on Cr)", "starting_structure": "a calculated one from the Alexandria database"}, "ground_state": {"method": "r²SCAN+U", "program": "dft", "energy_above_hull_meV_per_atom": 63, "magnetic_order": "ferromagnetic"}, "notes_on_the_results": {"notes": ["In r²SCAN+U the crystal has no gap, or one of under 0.1 eV. Heat that electrons carry, which is most of a good metal's, is left out, and so is their scattering of phonons. In our test, InAs, InSb and black phosphorus, whose calculated gaps are under 0.1 eV, came within 13% of their measured conductivities. Cu, TiC and θ-TaN came within 15% of the lattice's part in published calculations that have that scattering, but W was 4 times as high. Al was about 2 to 3.5 times as high as published even without it. TiN, HfN, TaC and NbC, which were checked for their high values, were 4 to 9 times as high as published lattice parts.", "The conductivity would be 2% higher without four-phonon scattering, and unchanged in the relaxation-time approximation.", "Our own correction for the longest sound waves, which phono3py's mesh samples poorly, gives 14% of the conductivity.", "By the fitted force constants, the lowest optical mode at Γ is 133 cm⁻¹, moving the atoms mostly along a, with 53% of its kinetic energy on Cr and 47% on O (44% on O2); and the lowest mode of the waves that double the cell, at q = (0, 0, 1/2), is 68 cm⁻¹, moving the atoms mostly along a, with 48% of its kinetic energy on Pt, 26% on Cr and 25% on O (20% on O2). A mode can be low because its atoms are heavy, so these shares needn't show which atom is held most loosely.", "A separate calculation of its harmonic spectrum, by frozen waves, found no imaginary mode at its own wavevectors.", "The remaining notes are on the crystal's structure and ground state.", "The gap depends on the magnetic order: on the k-points of the final runs in r²SCAN+U, an order with opposed spins at +18.1 meV per Cr has a gap of about 0.6 eV, where the given order has none.", "The crystal comes out as a metal with its U, which suits insulators: a U favours moments, and an order of charges or orbitals that would open a gap can be missed."]}, "run_times": {"this_property": ["Drawing of randomly displaced supercells: 2 s on 4 vCPUs (AMD EPYC).", "r²SCAN+U single point, 82 runs (spin-polarised): from 43 s (54 atoms, 36 k-points) to 7.0 min (90 atoms, 4×4×4 k-mesh) on 16 vCPUs, summing to 3.1 h.", "phono3py and FourPhonon, phonon Boltzmann transport with three-phonon scattering and randomly sampled four-phonon processes, after a fit of force constants to given forces (18 atoms, 405 three-phonon q-points): 2.6 min on 16 vCPUs (Intel Xeon).", "Together these used 50 vCPU-hours."]}}